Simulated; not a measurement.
{"formula": "NiPd5Cu2", "space_group": "Pbam", "property": "relaxed structure and formation energy", "method": {"name": "r²SCAN", "program": "dft", "known_error": "On magnetic metals in our tests, it missed measured formation enthalpies by 0.08 eV per atom and volumes by 2% on average. Its competing phases and elements may have used any of our builds. Put on one zero, their energies agreed within 0.13 meV per atom in nine of ten, but about one magnetic run in fifty ended in another state."}, "notes": ["A learned potential took the relaxation's first steps, and DFT finished it. No distortion of lower symmetry was looked for, except any that an order of spins or orbitals brings, so the crystal may be unstable against one.", "The hull is built from a list of measured and predicted phases of these elements, in the same method. Most of those were relaxed by a learned potential and then loosely by DFT, which in a few left the potential's cell as it was.", "In our tests the cohesive energies of 22 transition metals missed by 0.4 eV per atom on average, and a compound carries its elements' errors in proportion.", "The states at the Fermi level are averaged over about 0.1 eV.", "A label such as Pd1 counts that element's sites, in the structure's order.", "The formation energy is relative to ferromagnetic fcc Ni, fcc Pd (ferromagnetic in r²SCAN, unlike the real metal; the moments lower that metal by about 10 meV per Pd atom) and fcc Cu.", "Our list of phases has no other structure of this formula, so none was compared.", "r²SCAN can give a metal moments that are too large, or that the real one lacks, and can choose the wrong order."], "values": {"formation_energy_eV_per_atom": -0.055, "energy_above_hull_meV_per_atom": 18, "cohesive_energy_eV_per_atom": 4.17, "band_gap_eV": 0.0, "states_at_fermi_level_per_eV_per_atom": 0.65, "unenhanced_sommerfeld_coefficient_mJ_per_K2_per_mol_of_atoms": 1.52, "density_g_per_cm3": 10.88, "volume_Å3_per_atom": 13.69, "magnetic_order": "ferromagnetic", "kind_of_order_is_decided_in_this_method": true, "net_moment_μB_per_formula_unit": 2.0, "dimensions_of_bonding": 3, "is_polar": false, "nearest_neighbours_Å": {"Ni–Pd": 2.57, "Pd–Cu": 2.61}, "neighbours": {"Ni": "8 Pd (4 at 2.57, 2 at 2.58 and 2 at 2.67 Å) and 4 Cu at 2.81 Å [cuboctahedron]", "Pd1": "4 Cu at 2.65 Å, 2 Ni at 2.67 Å and 6 Pd (2 at 2.73 and 4 at 2.75 Å) [cuboctahedron]", "Pd2": "1 Ni at 2.58 Å, 4 Cu (2 at 2.62 and 2 at 2.74 Å) and 7 Pd (2 at 2.67, 3 at 2.73 and 2 at 2.77 Å) [cuboctahedron]", "Pd3": "2 Ni at 2.57 Å, 4 Cu at 2.61 to 2.70 Å and 6 Pd (2 at 2.73, 2 at 2.75 and 2 at 2.77 Å) [cuboctahedron]", "Cu": "10 Pd at 2.61 to 2.74 Å and 2 Ni at 2.81 Å [cuboctahedron]"}, "shortest_distances_of_other_pairs_Å": {"Cu–Cu": 3.59, "Ni–Ni": 3.88}, "lowest_mixture_of_other_formulas": [{"formula": "PdCu", "space_group": "Pm-3m", "share_of_atoms": 0.5, "formation_energy_eV_per_atom": -0.124, "structure_is_from": "the Materials Project"}, {"formula": "NiPd3", "space_group": "P4/mmm", "share_of_atoms": 0.5, "formation_energy_eV_per_atom": -0.023, "structure_is_by_analogy": true}], "energy_above_that_mixture_meV_per_atom": 18}, "structure": {"cell": {"a": 5.333, "b": 10.58, "c": 3.883}, "sites": [["Ni", "2a", 0, 0, 0], ["Pd", "2c", 0, 0.5, 0], ["Pd", "4g", 0.0404, 0.2427, 0], ["Pd", "4h", 0.216, 0.8842, 0.5], ["Cu", "4h", 0.2188, 0.6292, 0.5]], "relaxed_in": "r²SCAN", "before_relaxation": {"source": "a calculated one from the Alexandria database", "space_group": "Pbam", "cell": {"a": 5.423, "b": 10.795, "c": 3.864}, "sites": [["Ni", "2a", 0, 0, 0], ["Pd", "2c", 0, 0.5, 0], ["Pd", "4g", 0.0316, 0.244, 0], ["Pd", "4h", 0.2226, 0.883, 0.5], ["Cu", "4h", 0.2269, 0.6277, 0.5]]}}, "run_times": {"relaxation_and_ground_state": ["The learned potential PET-OMat, first guess at the structure, which DFT may not use (16 atoms): 8 s on 4 vCPUs (AMD EPYC).", "r²SCAN single point, 2 runs (16 atoms): 33 s (210 k-points, light settings) and 54 s (48 k-points, spin-polarised) on 4 vCPUs (Intel Xeon).", "r²SCAN single point, 17 runs (spin-polarised): from 23 s (16 atoms, 210 k-points, light settings) to 5.0 min (64 atoms, 60 k-points, light settings) on 16 vCPUs, summing to 22 min.", "r²SCAN relaxation, 4 runs (spin-polarised, 5 steps): from 49 s (16 atoms, 180 k-points) to 4.9 min (32 atoms, 220 k-points) on 16 vCPUs (Intel Xeon), summing to 11 min.", "r²SCAN single point with band energies (16 atoms, 440 k-points, bands at 210 k-points, spin-polarised): 90 s on 16 vCPUs (Intel Xeon).", "Together these used 9.3 vCPU-hours."]}}